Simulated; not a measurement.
{"formula": "ScWCr4", "space_group": "F-43m", "property": "orbital make-up of the electronic states", "method": {"name": "r²SCAN, with Löwdin's projections of the states", "program": "our DFT code", "known_error": "In our tests on 61 crystals, our DFT code and VASP agreed within 0.05 eV on a centre and 1 point on a share nine times in ten, but another choice of orbitals often changes a share by 10 to 60% of itself, and typically moves a centre by 0.1 eV, or by 0.3 for an early metal's d and 0.7 for a metal's p."}, "notes": ["Our DFT code projects the states on free atoms' orbitals, made orthogonal by Löwdin's method, and our own script averages over energy, so counts and shares are approximate.", "A shell's centre is the mean energy of the middle 80% of its filled states, over all its element's atoms, and its marks are the means around their 10% and 90% points. Its count includes its share of the bonds, so a formally empty shell has one too.", "Energies are from the Fermi level, and states are counted down to −17 eV. A shell may have gaps between its marks, so its centre is a mean and needn't be a level. Weight in a distant band can pull a mark far out, and the centre too.", "Densities of states are of both spins, and are converged to about 5%, except beside narrow peaks and in dips. Those at the Fermi level are averaged over about 0.1 eV, so beside a steep edge they take in its tail.", "The rest of the states lies in shells that aren't named, such as most elements' outer s, or in no orbital, as between the atoms. Most metals' empty p shells aren't projected on, so their neighbours' counts and shares take in part of that weight.", "The d shell of Sc is wide enough to take in part of the neighbours' states, so its weight in the filled states and at the Fermi level can be too high.", "These states are calculated without spin–orbit coupling, which would split W 5d.", "The remaining notes are on the crystal's structure and ground state.", "r²SCAN puts the magnetic metals Cr, Fe and Co too low in energy beside many of their compounds, so one that has been made can seem unstable, most of all where that element is among its competing phases."], "values": {"filled_shells": {"Sc 3d": {"electrons_per_atom": 1.9, "centre_eV": -2.02, "lower_mark_eV": -4.2, "upper_mark_eV": -0.7}, "W 5d": {"electrons_per_atom": 4.9, "centre_eV": -2.31, "lower_mark_eV": -3.9, "upper_mark_eV": -1.1}, "Cr 3d": {"electrons_per_atom": 5.2, "centre_eV": -2.03, "lower_mark_eV": -3.8, "upper_mark_eV": -0.8}}, "states_at_the_fermi_level_per_eV_per_atom": 0.54, "mean_states_per_eV_per_atom_in_ranges_from_the_fermi_level": {"−1.5 to 0 eV": 1.13, "−0.3 to 0 eV": 0.5, "0 to 0.3 eV": 0.65, "0 to 1.5 eV": 1.23}, "shares_at_the_fermi_level_percent": {"Cr 3d": 73, "W 5d": 9, "Sc 3d": 8, "the rest": 10}, "states_at_the_fermi_level_per_eV_per_atom_of_its_element": {"Sc 3d": 0.25, "W 5d": 0.31, "Cr 3d": 0.6}}, "structure": {"cell": {"a": 6.885}, "sites": [["Sc", "4a", 0, 0, 0], ["W", "4c", 0.25, 0.25, 0.25], ["Cr", "16e", 0.6247, 0.6247, 0.6247]], "relaxed_in": "r²SCAN", "starting_structure": "a calculated one from the Alexandria database"}, "ground_state": {"method": "r²SCAN", "program": "our DFT code", "energy_above_hull_meV_per_atom": 244, "magnetic_order": "none"}, "notes_on_the_results": {"notes": ["Within 1.5 eV of the Fermi level the density of states, per eV and atom and averaged over about 0.1 eV, is highest (2.46) at −1.45 eV. It stays above half of that from −2.03 to −0.83 eV, which reaches beyond those 1.5 eV. Within 1.5 eV of the Fermi level it is lowest (0.26) at −0.60 eV."]}, "run_times": {"this_property": ["Our DFT code, r²SCAN single point with density of states (6 atoms, 9×9×9 k-mesh, 17×17×17 k-mesh for the density of states): 27 s on 4 vCPUs (AMD EPYC)."]}}